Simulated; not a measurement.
{"formula": "Pb3(PO4)2", "space_group": "C2/c", "property": "effective masses", "method": {"name": "r²SCAN+rVV10 without spin–orbit coupling or phonons, as the bare bands' conductivity masses, averaged over each edge's carriers at 300 K", "program": "The DFT code and BoltzTraP2 26.3.1", "known_error": "Without spin–orbit coupling, masses in compounds of Tl, Pb, Bi, Po or At can be far off, and in our tests on two lead chalcogenides were about four times the measured ones or more."}, "notes": ["The layers lie in the bc plane.", "By the lengths of its bonds it only just counts as layered, so the mass within its layers needn't be that of separate sheets.", "A carrier's mass is the harmonic mean over directions.", "The distance to the next band is the least at one k-point, among the states within 0.1 eV of the edge.", "Spin–orbit coupling on its heavy atoms can change the masses markedly.", "Coordinates of k are in the reciprocal axes of the conventional cell.", "The remaining notes are on the crystal's structure and ground state.", "The gap in r²SCAN+rVV10 is typically 20 to 30% too narrow, by our tests.", "With spin–orbit coupling a gap in r²SCAN+rVV10 is usually too narrow, so it needn't be nearer the real one than the gap without."], "values": {"electron_mass_mₑ": 0.89, "electron_masses_by_direction_mₑ": {"at 21° from [10−1]": 0.54, "along b": 1.1, "along [101]": 1.7}, "electron_mass_within_layers_mₑ": 0.78, "electron_density_of_states_mass_mₑ": 1.6, "effective_density_of_conduction_states_at_300_K_per_cm3": 5.1e+19, "conduction_bottom_at": "near k = (0.33, 0, 0.17)", "distance_to_the_next_conduction_band_eV": 0.04, "hole_mass_mₑ": 2.2, "hole_masses_by_direction_mₑ": {"along b": 1.5, "at 4° from [101]": 2.4, "at 19° from [10−1]": 4.3}, "hole_mass_within_layers_mₑ": 2.1, "hole_density_of_states_mass_mₑ": 6.7, "effective_density_of_valence_states_at_300_K_per_cm3": 4.3e+20, "valence_top_at": "zone-boundary point k = (0.5, 0.5, −0.5)", "distance_to_the_next_valence_band_eV": 0.01}, "structure": {"cell": {"a": 13.748, "b": 5.689, "c": 9.337, "beta": 102.5}, "sites": [["Pb", "4e", 0, 0.2124, 0.25], ["Pb", "8f", 0.1839, 0.3089, 0.6498], ["P", "8f", 0.103, 0.2486, 0.9473], ["O", "8f", 0.011, 0.2288, 0.5814], ["O", "8f", 0.1351, 0.4699, 0.8713], ["O", "8f", 0.1447, 0.2767, 0.1148], ["O", "8f", 0.1465, 0.0289, 0.8876]], "relaxed_in": "r²SCAN+rVV10", "starting_structure": "a measured one from the Crystallography Open Database"}, "ground_state": {"method": "r²SCAN+rVV10", "program": "dft", "energy_above_hull_meV_per_atom": 0, "magnetic_order": "none"}, "run_times": {"this_property": ["r²SCAN+rVV10 single point with band energies, 6 runs (26 atoms, 30 k-points): from 11 s (bands at 50 k-points) to 53 s (bands at 320 k-points) on 16 vCPUs (AMD EPYC), summing to 3.2 min.", "r²SCAN+rVV10 single point with band energies (26 atoms, 30 k-points, bands at 2 k-points): 15 s on 4 vCPUs (AMD EPYC).", "BoltzTraP2, band interpolation and Boltzmann transport (26 atoms, 5 bands, 746 irreducible k-points): 21 s on 4 vCPUs (AMD EPYC).", "Together these used 54 vCPU-minutes."]}}